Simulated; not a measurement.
{"formula": "C5H6N2OS", "space_group": "P2_1/c", "property": "spin–orbit splittings at the band edges", "method": {"name": "r²SCAN with spin–orbit coupling", "program": "dft", "known_error": "In our tests on 11 semiconductors with no atom heavier than tellurium, r²SCAN's split-off energies were typically 5% under the measured ones (in Carrier and Wei, arXiv:cond-mat/0403409), while its gaps are usually too narrow, and its spin splittings have had only one test against measurement (Sakano et al., arXiv:1205.3005)."}, "notes": ["The bands, and so the gap, were made self-consistent with spin–orbit coupling, with no atom moved.", "The crystal has an inversion, which with time reversal keeps every level twofold, so no band's spins are split.", "Coordinates of k are in the reciprocal axes of the conventional cell.", "The remaining notes are on the crystal's structure and ground state.", "In a crystal of molecules, the gap in r²SCAN+rVV10 was typically 35 to 45% narrower than by G₀W₀ in our tests."], "caution": "The crystal's structure or ground state is in some doubt; see the notes after the results.", "values": {"r²SCAN_gap_without_the_coupling_eV": 2.97, "r²SCAN_gap_with_the_coupling_eV": 2.97, "valence_top_at": "zone-boundary point k = (0.5, 0, 0)", "conduction_bottom_at": "near k = (0.21, 0, 0.08)", "valence_spin_splitting_meV": 0, "valence_spin_splitting_coefficient_α_eV_Å": 0, "conduction_spin_splitting_meV": 0, "conduction_spin_splitting_coefficient_α_eV_Å": 0}, "structure": {"cell": {"a": 4.134, "b": 14.319, "c": 10.026, "beta": 89.93}, "sites": [["C", "4e", 0.0672, 0.2013, 0.1503], ["C", "4e", 0.1191, 0.1329, 0.6294], ["C", "4e", 0.1358, 0.6934, 0.4554], ["C", "4e", 0.2275, 0.7217, 0.0223], ["C", "4e", 0.267, 0.6029, 0.5045], ["H", "4e", 0.1458, 0.1419, 0.209], ["H", "4e", 0.1499, 0.5798, 0.0242], ["H", "4e", 0.1651, 0.5846, 0.602], ["H", "4e", 0.2151, 0.5469, 0.4343], ["H", "4e", 0.3475, 0.2156, 0.7696], ["H", "4e", 0.5284, 0.6071, 0.5189], ["O", "4e", 0.4193, 0.7164, 0.1166], ["N", "4e", 0.089, 0.6403, 0.9743], ["N", "4e", 0.1891, 0.2149, 0.6907], ["S", "4e", 0.2786, 0.0313, 0.6788]], "relaxed_in": "r²SCAN+rVV10", "starting_structure": "a measured one from the Crystallography Open Database"}, "ground_state": {"method": "r²SCAN+rVV10", "program": "dft", "energy_above_hull_meV_per_atom": 137, "magnetic_order": "none"}, "notes_on_the_results": {"notes": ["Without the coupling, neither edge is a threefold level that lies clear of the other bands, so no split-off energy is given.", "The remaining notes are on the crystal's structure and ground state.", "Its volume ends 6% smaller than in the measured structure from which it began. The calculation leaves out thermal and zero-point expansion.", "Another structure of this formula, a measured one (COD 1511815) in space group P2_1/c too, made of separate C₅H₆ON₂S molecules whose atoms are bonded differently, lies 11 meV per atom below the crystal."]}, "run_times": {"this_property": ["r²SCAN single point, 2 runs (60 atoms): 6 s (20 k-points) and 19 s (72 k-points) on 16 vCPUs.", "r²SCAN single point with band energies, 2 runs (60 atoms, 20 k-points): 11 s (bands at 27 k-points) and 39 s (bands at 45 k-points) on 16 vCPUs.", "r²SCAN+SOC single point with band energies (60 atoms, 20 k-points, with a search for the band edges over many further k-points): 22 s on 16 vCPUs (Intel Xeon).", "Together these used 26 vCPU-minutes."]}}